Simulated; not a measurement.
{"formula": "Mg2PtNpO8", "space_group": "Cmmm", "property": "band gap", "method": {"name": "HSE06, without phonons or spin–orbit coupling", "program": "dft", "known_error": "We have no test on such magnets, and in our tests on four magnetic dioxides of actinides HSE06 missed the measured gap by 0.3 eV on average."}, "notes": ["Whether the gap is direct is judged in the zone of the magnetic cell, which is twice as large as the crystal's primitive cell and folds its bands.", "HSE06 with spin–orbit coupling isn't set up here for magnets.", "Spin–orbit coupling, which is left out, splits a partly filled f shell, and may change this gap markedly.", "The remaining notes are on the crystal's structure and ground state.", "A partly filled 5f shell has several states in r²SCAN, and a calculation can end in one that is up to 0.1 eV per atom above the lowest, with another gap and another ranking of the magnetic orders.", "The ground state's moments on neptunium are the spins alone, without the orbital moments that spin–orbit coupling brings. The real moments on neptunium, and their order, may be quite different, or they may vanish.", "r²SCAN puts the filled 5f levels of neptunium too high and the empty ones too low, which can close a gap.", "Without a U, r²SCAN can turn an insulating oxide or halide with moments into a metal.", "The magnetic orders were compared without spin–orbit coupling, which is strong on Pt, and can change which is lowest.", "r²SCAN can give a metal moments that are too large, or that the real one lacks, and can choose the wrong order."], "caution": "Some of these results are doubtful; see the notes after them.", "values": {"band_gap_eV": 0.79, "gap_type": "indirect", "least_direct_gap_eV": 1.0, "band_gap_with_spin_orbit_eV": null}, "structure": {"cell": {"a": 6.507, "b": 6.777, "c": 6.33}, "sites": [["Mg", "4k", 0, 0, 0.2415], ["Pt", "2b", 0.5, 0, 0], ["Np", "2c", 0.5, 0, 0.5], ["O", "4g", 0.2118, 0, 0], ["O", "4h", 0.2027, 0, 0.5], ["O", "8n", 0, 0.3042, 0.2355]], "relaxed_in": "r²SCAN", "starting_structure": "a calculated one from the Alexandria database"}, "ground_state": {"method": "r²SCAN", "program": "dft", "energy_above_hull_meV_per_atom": 93, "band_gap_eV": 0.0, "band_gap_with_spin_orbit_eV": 0.0, "magnetic_order": "antiferromagnetic"}, "notes_on_the_results": {"notes": ["HSE06's state is the lower of two that were found with the d or f orbitals filled differently, by 36 meV per atom.", "HSE06 can hold up moments and open a false gap in a compound of a 4d or 5d metal that is really a metal, as many ruthenates and molybdates are.", "The structure was relaxed as a metal's, since r²SCAN leaves it no gap.", "The remaining notes are on the crystal's structure and ground state.", "Spin–orbit coupling takes the ground state's density of states at the Fermi level from 0.25 to 0.39 per eV per atom."]}, "run_times": {"this_property": ["HSE06 single point with band energies, 3 runs (24 atoms, 54 k-points, spin-polarised): from 7.2 min (bands at 7 k-points) to 16 min (bands at 10 k-points) on 16 vCPUs (Intel Xeon), summing to 34 min.", "PBEsol+U single point, 6 runs (24 atoms, 3×3×3 k-mesh, spin-polarised): 19 s to 3.3 min each on 4 vCPUs (Intel Xeon), summing to 5.5 min.", "PBEsol+U search for the lowest filling of the orbitals (24 atoms, 3×3×3 k-mesh, spin-polarised, light settings): 2.6 min on 4 vCPUs (Intel Xeon).", "Together these used 9.7 vCPU-hours."]}}